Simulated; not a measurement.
{"formula": "CaLaPd2Cu2", "space_group": "P-3m1", "property": "optical response and colour of a metal", "method": {"name": "r²SCAN", "program": "dft", "known_error": "In our tests on 21 metals, its reflectance near 633 nm missed the measured one by 4 percentage points in the median, but by 19 to 28 in copper, TiN and AuAl₂, and in an earlier test by 38 in VN."}, "notes": ["The spectrum is that of independent particles, without local fields or spin–orbit coupling. The free electrons' damping isn't calculated, but taken as 0.1 eV. The transitions between bands are smeared by 0.1 eV, and their lifetimes, which would smooth peaks and dips, are left out.", "A reflectance is a flat surface's at normal incidence, and the colour is that of its mirror reflection in daylight. They and ε are means over polarisations. The film is free-standing and has that mean ε, and the sunlight is AM1.5G. The sphere is far smaller than the wavelength, and a value for a range is a mean over photon energy. The dip is the lowest clear local minimum from 390 to 750 nm, and its place is only rough.", "r²SCAN puts the filled d bands of Cu too high, so any transitions from them begin too low, in a true metal by some tenths of an eV. r²SCAN misplaces the f levels of La, so the transitions from or to them are unreliable.", "The lowest plasmon is taken as the first energy at which ε₁ rises through zero with an ε₂ under 2, or under 5 if that zero is sharp. The strongest peak of energy loss can lie far higher. Over 8 eV ε₁ often grazes zero, so the plasmon can be many eV wide, and another zero could have counted. Its energy hasn't been tested against measurement."], "structure": {"cell": {"a": 4.326, "c": 7.721}, "sites": [["Ca", "1a", 0, 0, 0], ["La", "1b", 0, 0, 0.5], ["Pd", "2d", "1/3", "2/3", 0.2528], ["Cu", "2d", "1/3", "2/3", 0.7615]], "relaxed_in": "r²SCAN", "starting_structure": "a calculated one from the Alexandria database"}, "values": {"unscreened_plasma_energy_of_free_electrons_eV": 4.15, "least_unscreened_plasma_energy_over_polarisations_eV": 3.5, "polarisation_of_plasmon_and_onset": "across c", "lowest_plasmon_eV": 8.92, "interband_onset_eV": null, "reflectance_percent": {"450 nm": 51, "550 nm": 49, "633 nm": 46, "650 nm": 46}, "permittivity_at_633_nm": {"ε1": 2.7, "ε2": 14}, "dip_in_reflectance": {"wavelength_nm": 610, "reflectance_percent": 46}, "interband_ε2": {"0.5 eV": 31, "0.75 eV": 26, "1 eV": 26, "1.25 eV": 25, "1.5 eV": 15, "2 eV": 14, "3 eV": 12, "5 eV": 5.7}, "colour_CIELAB": {"L*": 75, "a*": -3, "b*": -3, "C*": 4}, "sunlight_absorbed_by_an_opaque_piece_percent": 45, "daylight_through_a_10_nm_film_percent": 27, "width_of_hyperbolic_range_eV": 0.0, "absorption_of_a_small_sphere_in_water_um2_per_um3": {"400 to 700 nm": 17, "700 to 1350 nm": 6.9}, "mean_interband_ε2_from_800_to_2500_nm": 25}, "ground_state": {"method": "r²SCAN", "program": "dft", "energy_above_hull_meV_per_atom": 51, "magnetic_order": "none"}, "notes_on_the_results": {"notes": ["The free electrons' plasma energy is 4.15 eV (4.4 across c and 3.5 along c). The plasmon is given for light polarised across c, where the crystal conducts best. That polarisation's ε₁ first rises through zero at 1.92 eV, but with an ε₂ of 13 that is too damped to count as a plasmon. The lowest zero that is sharp, or has little loss, is the plasmon at 8.92 eV.", "Up to 8 eV, the mean ε₂ of the transitions between bands has a local peak of 18 at 2.4 eV. For light polarised across c, the ε₂ of the transitions between bands is already over 1 at 0.3 eV, the lowest energy that is looked at, so no onset is given. A clear window, in which it stays under 1 just above the plasmon, is looked for only where the plasmon lies under 5 eV.", "The absorption of a small sphere of it in water has no strong, clear peak between 0.5 and 5 eV, but rises to 91 μm² per μm³ by 5 eV. The sphere's plasmon needs ε₁ near −3.5 and a small ε₂.", "From 2.35 eV to 3.64 eV, ε₁ is negative for one polarisation and positive for another, and that is the widest of several such stretches. But to count as hyperbolic it has to be larger in size than ε₂ in both, and no such range is 0.05 eV wide. Within that stretch it comes nearest at 2.80 eV, where ε is −5.0 + 12i across c and 3.5 + 12i along c."]}, "run_times": {"this_property": ["r²SCAN single point with independent-particle optics (6 atoms, 576 k-points, 113 bands, k·p interpolation between the k-points): 65 s on 4 vCPUs (AMD EPYC)."]}}